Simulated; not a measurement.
{"formula": "BiCuW2O8", "space_group": "P-1", "property": "point defect", "of": {"defect": "Eu on Bi's site"}, "method": {"name": "r²SCAN supercell at one k-point, searched from several starting structures in PBEsol, corrected for its size, and set against HSE06's band edges", "program": "VASP 6.6.1, with our DFT code for the band edges and the permittivity, and pydefect 0.10.1 for the correction", "known_error": "Levels of a 4f shell weren't checked against measurement, but in r²SCAN Eu's lay 1.1 and 2.9 eV nearer the valence band, in two crystals, than an empirical model of spectra puts them; formation energies were 0.5 eV off for Schottky and Frenkel pairs, nearly all in halides, and a like calculation of neutral oxygen vacancies was 0.8 eV off."}, "notes": ["Charges from 0 to −2 were calculated, in a supercell of 60 atoms whose images lie 9.5 Å apart. There, at one mean-value k-point, away from Γ, VASP relaxed ten defect structures with PBEsol, and then, with r²SCAN, the best at each charge that the defect held. A relaxation stops, often at its first step in the second functional, once it is predicted to gain under 4 meV more in the first or 8 meV in the second, and that gain is counted. One that runs out of steps may have up to 50 meV left. The size correction (after Kumagai and Oba) uses a static permittivity of 20 to 78 by axis.", "Each charge's spin was set by Hund's rule. An electron that might trap itself beside it wasn't sought. Only the nearest neighbours are listed, so longer bonds may be left out.", "The remaining notes are on the crystal's structure and ground state.", "A measured crystal that otherwise matches it is reported with a distortion to a lower symmetry, which the calculated one lacks.", "r²SCAN binds monovalent Cu in oxides too weakly against divalent Cu and the metal, by about 0.1 eV for each Cu atom in our test against measurement. So it makes Cu₂O unstable against CuO and Cu, though the real one is stable.", "r²SCAN puts Cu's and Ag's filled d levels too high, so such a compound's gap is typically 0.8 to 1.5 eV too narrow, and can close.", "With spin–orbit coupling a gap in r²SCAN is usually too narrow, so it needn't be nearer the real one than the gap without."], "caution": "Some of these results are doubtful; see the notes after them.", "structure": {"cell": {"a": 5.01, "b": 6.052, "c": 6.161, "alpha": 109.45, "beta": 92.08, "gamma": 112.49}, "sites": [["Bi", "1a", 0, 0, 0], ["Cu", "1f", 0.5, 0, 0.5], ["W", "2i", 0.2443, 0.4767, 0.6667], ["O", "2i", 0.003, 0.254, 0.7759], ["O", "2i", 0.032, 0.6899, 0.6623], ["O", "2i", 0.4608, 0.2968, 0.5227], ["O", "2i", 0.4965, 0.7255, 0.9244]], "relaxed_in": "r²SCAN", "starting_structure": "a measured one from the Crystallography Open Database"}, "values": {"host_band_gap_eV": 2.35, "stable_charges": [0, -1], "further_charges_may_be_stable": true, "transition_levels": [{"charges": "0/-1", "above_valence_band_eV": 1.2, "below_conduction_band_eV": 1.15}], "formation_energy_with_fermi_level_at_valence_band_top_eV": {"0": -0.34, "-1": 0.87}, "formation_energy_with_fermi_level_in_mid_gap_eV": -0.34, "growth_for_these_energies": {"favours_the_defect": "most", "chemical_potentials_from_elements_at_0_K_eV": {"Eu": -6.56, "Bi": -1.39}, "in_equilibrium_with": ["the phases into which the crystal would decompose, in its place", "elemental Cu", "solid CuO from the Materials Project", "solid WO₃ from the Materials Project", "solid Bi₂W₂O₉ from the Materials Project", "solid EuCuW₂O₈ from the Materials Project"]}, "unpaired_electrons": {"0": 6, "-1": 7}, "capture_of_a_carrier": {"charge_before": -1, "captures": "hole", "zero_phonon_line_eV": 1.2, "relaxation_energy_eV": 0.25, "mean_phonon_energy_meV": null, "huang_rhys_factor": null, "classical_barrier_to_nonradiative_capture_eV": null, "emission_peak_if_radiative_eV": 0.95, "emission_width_at_300_K_eV": 0.27}}, "ground_state": {"method": "r²SCAN", "program": "our DFT code", "energy_above_hull_meV_per_atom": 28, "magnetic_order": "none"}, "notes_on_the_results": {"notes": ["Its formation energy is below zero at every Fermi level, so either the crystal takes up this defect in bulk, or a competing phase that would limit it isn't listed.", "Aligned by the mean electrostatic potential, HSE06's valence-band top lies 0.72 eV below r²SCAN's, and its conduction-band bottom 0.33 eV above r²SCAN's, whose gap is 1.29 eV with the supercell's settings. These values leave out spin–orbit coupling, which narrows the ground state's gap by 0.41 eV. Unless it is said below, a deep level stays put while those edges move, so its depth changes by that edge's shift.", "At a charge of 0, with six unpaired electrons and 90% of the atoms' spin on one Eu, it has 6 O at 2.39 Å, where Bi had 6 O at 2.35 to 2.38 Å. At a charge of −1, with seven unpaired electrons and 94% of the atoms' spin on one Eu, it has 6 O at 2.41 Å, where Bi had 6 O at 2.35 to 2.38 Å.", "These energies put the crystal 28 meV per atom above its competing phases of other formulas, which is within the functional's error, so it is taken as level with them, which narrows the chemical potentials' range or fixes them.", "At a charge of −1 the defect can capture a hole from the valence-band top, which frees 1.20 eV. The atoms then move, by 0.8 amu^½ Å in mass-weighted distance, and give 0.25 eV to phonons, so the emission peaks at 0.95 eV. Of that relaxation, 0.22 eV is the correction for the cell's size, mostly for the ions' polarisation beyond it. The motion and its forces are only those within the cell. They relax too little within the cell for the phonons' energy to be told from noise, but by a classical estimate the band is 0.27 eV wide at half its height at 300 K. As it came, that energy is 71 meV, for a Huang–Rhys factor of 3.5, which is only for information. The two states' parabolas cross 0.91 eV up, which is the classical barrier to capture without light. Any error in HSE06's gap passes into these energies. This isn't the light of a transition within Eu's own d or f shells, which wasn't calculated. With so little relaxation the barrier can't be told from noise either. In our tests in GaN, this method's emission peaks were 0.15 to 0.9 eV too low.", "Where Eu has a partly filled d or f shell, its levels are less sure, since r²SCAN misplaces such a shell. Spin–orbit coupling is left out, though it is strong in the f shell of Eu. No run was made at a positive charge, since the search stops where PBEsol shows no level of the defect's own for more holes, so such a state isn't ruled out.", "O₂ is taken as no richer than at 1000 K and 1 bar, and all else is at 0 K. With the Fermi level less than 1.48 eV below the conduction-band bottom its energy is below zero, so it would form until it had pushed the Fermi level back.", "The remaining notes are on the crystal's structure and ground state.", "The crystal's relaxation began in space group P1 with 12 atoms in the primitive cell, and ended within 0.03 Å of the higher symmetry of space group P-1."]}, "run_times": {"this_property": ["Our DFT code, r²SCAN single point (12 atoms, 64 k-points): 11 s on 4 vCPUs (AMD EPYC).", "Our DFT code, r²SCAN single point (12 atoms, 240 k-points): 10 s on 16 vCPUs (AMD EPYC).", "Our DFT code, HSE06 single point with band energies (12 atoms, 120 k-points, bands at 5 k-points): 4.8 min on 16 vCPUs (AMD EPYC).", "Our DFT code, r²SCAN single point with band energies (12 atoms, 120 k-points, bands at 4 k-points): 25 s on 4 vCPUs (AMD EPYC).", "Our DFT code, r²SCAN DFPT Γ-point phonons, permittivity and Born charges with their ground state (12 atoms, 150 k-points, further k-points of its own for the field's response): 81 s on 16 vCPUs (AMD EPYC).", "pydefect, finite-size charge corrections, 10 runs: 1 to 3 s each on 4 vCPUs, summing to 22 s.", "Its runs, timed or not, include those on the perfect crystal, and any on an element, but not those behind its hull of competing phases."]}}